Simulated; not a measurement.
{"material": "amorphous SiO₂/largely crystalline HfO₂ with an oxide layer of 75% Sr and 25% Ca", "family": "dipole layers between amorphous silica and largely crystalline hafnia", "design": {"dopant": "Sr", "codopant": "Ca", "share": 25}, "added_cations_1e14_per_cm2": {"Ca": 1.81, "Sr": 5.44}, "method": "Learned potentials made this structure. NEP89 quenched the two films, and PET-MAD relaxed them, and then, with every mass set to 25 u, melted the middle of the stack at 5000 K, held it at 3200 K for 4.5 ps, cooled it to 1400 K in 9 ps and then to 100 K, and relaxed it. r²SCAN at 500 eV (PAW, Γ point, dipole correction) then relaxed it for up to 12 steps, towards 0.12 eV/Å. Atoms tagged 0 stayed where the potentials put them, and those tagged 2 moved as one body. The undoped stacks' and crystalline oxides' values were calculated beforehand in the DFT code, with the same PAW files. A threshold shift is the vacuum step of a blank, which is the same stack with a layer of HfO₂, less this stack's.", "check_against_measurements": "This method missed its check: for six elements, differences between mean shifts were 0.32 V off, where 0.25 was allowed and predicting no change gives 0.44. That supports a large change's direction, and not its size. The other quantities are unchecked. No measured shift was compared for Ca. Measured with Sr alone, in other stacks: the most negative of five caps of unknown dose (Kirsch et al., Applied Physics Letters, 2008), whose shifts were 0.25 to 0.6 V in size (Sivasubramani et al., VLSI Symposium 2007).", "limits": "There is no silicon channel, gate metal or fixed charge, and the layer was put at the interface by hand. The potentials have no explicit long-range electrostatics. PET-MAD's energies favour large dipoles more than r²SCAN's do, so it probably exaggerates differences between layers. The slab's free faces can set its gap. The melt's height is fixed by an assumed volume for each oxide, which the added thickness mostly repeats.", "note": "This is one small glass. Its step scatters from glass to glass by 0.6 to 1.2 V, depending on the layer, so only the mean of many is a prediction. A state's shares are as the DFT code divides it among the atoms, and another division would give other shares.", "zero_of_the_shifts": "The blank only adds HfO₂ to HfO₂, which should shift nothing, yet its vacuum step lies 0.26 ± 0.05 V from that of the stack with no layer, for an unknown cause. So the zero of these shifts is unsure by about that much, and those from the blank were mostly more negative than the measured ones.", "threshold_shift_of_all_cells_V": {"mean": -1.085, "standard_error": 0.088, "cells": 127, "mean_from_the_stack_with_no_layer": -0.816}, "r2SCAN": {"vacuum_step_hafnia_less_silica_eV": 0.863, "slab_gap_eV": 3.14, "highest_filled_state_shares": {"O": 0.95, "Si": 0.0, "Hf": 0.05, "Sr": 0.0, "Ca": 0.0}, "lowest_empty_state_shares": {"O": 0.7, "Si": 0.22, "Hf": 0.01, "Sr": 0.06, "Ca": 0.01}, "threshold_shift_V": -1.889, "largest_force_left_eV_per_angstrom": 0.118, "dopants": {"Ca": {"effective_coordination_number": 4.53, "oxygen_bond_angstrom": 2.324, "share_of_its_oxygens_on_Si": 0.11, "share_of_its_oxygens_on_Hf": 0.89}, "Sr": {"effective_coordination_number": 5.71, "oxygen_bond_angstrom": 2.588, "share_of_its_oxygens_on_Si": 0.3, "share_of_its_oxygens_on_Hf": 0.74}}, "Si_O_Si_bridges": 45, "oxygens_on_one_Si": 6, "O_O_bonds": 0}, "structure_from_the_learned_potentials": {"cell_angstrom": [10.5, 10.5, 29.0], "elements": "O Si O Si O O O O O O Si O Si O O O O Si O Si O O O Si O O Si O O O O Si Si Si O O Si O Si O O O O O O O Si Si Si O Si O Si Si O Si O O O O Si O Si Si O O O O O O Si O O Hf O O O O O O O Hf O O Hf O O Hf Hf Hf Hf O O O O O Hf O O O O O Hf O Hf Hf Hf O Hf O Hf Hf O O O Hf O Hf Hf O O O O Hf O O O O O O Hf O O Hf O O Hf O O Hf Hf O O O Sr O O O O Sr Ca O Ca O Sr Sr O Sr O Sr", "tags": "1000110001011011010110111001100111110001110011100010011110000100000001001121121222111222111222112121122121211221121121122122122221122211211222111111111111111111", "positions_angstrom": [[1.054, 3.042, 10.427], [8.499, 0.38, 6.463], [6.005, 5.307, 8.055], [9.253, 5.872, 6.998], [7.157, 2.085, 12.072], [6.957, 3.722, 9.983], [2.183, 1.842, 8.244], [8.112, 10.235, 7.906], [0.698, 2.908, 6.323], [6.215, 8.984, 9.275], [9.8, 2.844, 7.17], [9.906, 6.096, 10.676], [0.978, 1.825, 9.351], [5.594, 0.103, 7.437], [2.957, 3.613, 12.093], [9.029, 0.42, 11.219], [1.512, 9.627, 7.912], [6.573, 8.486, 10.741], [10.091, 1.973, 8.507], [9.253, 7.314, 9.823], [4.381, 4.14, 9.831], [7.318, 10.379, 5.451], [6.767, 1.0, 9.763], [4.082, 4.556, 11.385], [6.754, 9.825, 11.732], [7.854, 5.862, 6.166], [1.434, 7.113, 6.149], [0.429, 9.573, 12.407], [2.973, 8.202, 9.865], [1.994, 0.681, 5.883], [9.397, 4.352, 7.537], [9.59, 5.448, 12.134], [10.41, 9.974, 10.971], [1.327, 3.305, 12.013], [7.445, 6.525, 15.009], [5.337, 7.678, 11.336], [5.011, 2.874, 6.248], [5.503, 6.865, 5.948], [4.252, 7.87, 5.956], [7.852, 7.537, 10.653], [3.264, 8.57, 12.512], [0.955, 0.454, 10.206], [9.069, 6.907, 8.261], [4.816, 9.271, 5.24], [10.064, 8.706, 9.993], [3.441, 6.06, 11.46], [6.973, 3.68, 11.611], [2.5, 8.381, 8.304], [2.096, 2.129, 6.639], [8.59, 2.023, 6.441], [3.674, 7.681, 11.259], [5.71, 4.23, 5.667], [5.738, 3.947, 8.931], [8.746, 7.382, 14.582], [8.265, 4.503, 12.137], [7.449, 0.743, 11.201], [0.453, 4.627, 12.519], [1.685, 7.072, 7.768], [0.053, 6.23, 6.03], [9.991, 10.393, 6.157], [1.025, 9.971, 6.382], [5.552, 4.316, 12.118], [6.66, 10.376, 8.618], [6.28, 5.552, 6.454], [3.852, 8.416, 7.422], [5.303, 1.534, 5.366], [3.381, 3.003, 6.214], [5.571, 2.79, 7.793], [1.128, 8.597, 5.554], [0.949, 2.151, 13.034], [5.718, 0.02, 5.814], [2.946, 6.941, 5.463], [4.5, 10.329, 15.291], [0.778, 6.68, 17.059], [6.354, 9.049, 21.94], [4.157, 2.086, 19.075], [10.133, 10.412, 17.974], [6.351, 3.802, 21.942], [2.716, 7.339, 17.619], [8.104, 3.476, 23.753], [8.104, 8.727, 23.753], [4.602, 4.916, 22.235], [4.248, 7.551, 15.41], [1.112, 10.249, 20.181], [10.058, 1.014, 19.613], [9.852, 9.05, 21.937], [1.11, 1.034, 23.7], [8.102, 10.165, 22.227], [3.774, 5.797, 16.341], [2.878, 0.574, 19.596], [8.218, 2.492, 17.128], [9.856, 1.075, 21.746], [4.604, 1.034, 23.699], [2.85, 3.803, 21.942], [9.943, 1.812, 16.039], [1.899, 5.854, 15.42], [4.604, 10.164, 22.228], [9.491, 2.75, 18.776], [1.101, 3.474, 23.76], [8.086, 4.662, 17.626], [6.148, 3.251, 17.256], [6.353, 6.326, 21.75], [2.852, 7.58, 23.332], [9.938, 6.917, 18.532], [2.852, 2.327, 23.327], [1.039, 0.624, 16.628], [9.853, 2.329, 23.328], [2.229, 1.959, 15.717], [4.052, 9.056, 16.746], [1.098, 8.727, 23.754], [1.103, 4.914, 22.235], [9.733, 4.946, 19.066], [1.523, 2.074, 19.17], [2.855, 1.08, 21.74], [8.146, 10.441, 20.031], [2.797, 3.744, 19.385], [4.598, 3.474, 23.756], [6.733, 4.818, 15.931], [6.363, 0.822, 19.469], [9.856, 3.799, 21.941], [8.096, 1.037, 23.697], [5.549, 5.837, 17.581], [1.109, 6.286, 23.704], [1.101, 10.166, 22.227], [7.255, 0.774, 17.62], [2.857, 6.33, 21.748], [2.851, 9.054, 21.945], [9.852, 6.326, 21.75], [8.104, 6.286, 23.706], [1.121, 4.752, 20.012], [6.374, 4.419, 19.007], [6.351, 1.076, 21.741], [4.604, 8.724, 23.753], [6.354, 7.578, 23.332], [0.29, 4.808, 17.276], [1.094, 9.88, 15.148], [9.853, 7.582, 23.329], [7.856, 3.332, 15.276], [4.536, 4.818, 20.021], [6.351, 2.329, 23.325], [8.105, 4.916, 22.233], [4.603, 6.283, 23.71], [5.571, 8.891, 17.91], [4.645, 10.146, 20.117], [5.767, 8.588, 13.956], [9.969, 7.413, 15.667], [7.982, 5.086, 20.1], [9.473, 6.627, 13.251], [8.254, 8.879, 14.271], [8.252, 8.834, 17.949], [4.262, 2.288, 16.603], [3.091, 4.244, 17.543], [0.848, 3.68, 15.385], [6.927, 2.626, 19.605], [9.539, 0.502, 13.948], [1.376, 7.69, 13.803], [2.728, 10.35, 17.703], [4.436, 7.393, 19.692], [4.871, 4.58, 15.213], [2.668, 0.469, 13.631]]}, "structure_after_r2SCAN": {"cell_angstrom": [10.5, 10.5, 29.0], "elements": "O Si O Si O O O O O O Si O Si O O O O Si O Si O O O Si O O Si O O O O Si Si Si O O Si O Si O O O O O O O Si Si Si O Si O Si Si O Si O O O O Si O Si Si O O O O O O Si O O Hf O O O O O O O Hf O O Hf O O Hf Hf Hf Hf O O O O O Hf O O O O O Hf O Hf Hf Hf O Hf O Hf Hf O O O Hf O Hf Hf O O O O Hf O O O O O O Hf O O Hf O O Hf O O Hf Hf O O O Sr O O O O Sr Ca O Ca O Sr Sr O Sr O Sr", "tags": "1000110001011011010110111001100111110001110011100010011110000100000001001121121222111222111222112121122121211221121121122122122221122211211222111111111111111111", "positions_angstrom": [[1.094, 2.972, 10.443], [8.499, 0.38, 6.463], [6.005, 5.307, 8.055], [9.253, 5.872, 6.998], [7.081, 2.059, 12.042], [6.97, 3.707, 9.946], [2.183, 1.842, 8.244], [8.112, 10.235, 7.906], [0.698, 2.908, 6.323], [6.221, 8.987, 9.284], [9.8, 2.844, 7.17], [9.891, 6.079, 10.654], [0.977, 1.788, 9.358], [5.594, 0.103, 7.437], [3.008, 3.57, 12.071], [9.013, 0.432, 11.173], [1.512, 9.627, 7.912], [6.551, 8.482, 10.759], [10.091, 1.973, 8.507], [9.213, 7.298, 9.835], [4.379, 4.086, 9.803], [7.318, 10.379, 5.451], [6.735, 0.991, 9.76], [4.102, 4.508, 11.357], [6.785, 9.802, 11.753], [7.854, 5.862, 6.166], [1.434, 7.113, 6.149], [0.335, 9.477, 12.375], [2.95, 8.209, 9.862], [1.994, 0.681, 5.883], [9.397, 4.352, 7.537], [9.621, 5.345, 12.081], [10.364, 9.953, 10.951], [1.392, 3.242, 12.031], [7.393, 5.852, 14.99], [5.278, 7.712, 11.332], [5.011, 2.874, 6.248], [5.503, 6.865, 5.948], [4.252, 7.87, 5.956], [7.798, 7.486, 10.647], [3.139, 8.354, 12.562], [0.939, 0.4, 10.181], [9.069, 6.907, 8.261], [4.816, 9.271, 5.24], [9.99, 8.707, 9.95], [3.446, 5.997, 11.362], [6.98, 3.641, 11.577], [2.5, 8.381, 8.304], [2.096, 2.129, 6.639], [8.59, 2.023, 6.441], [3.617, 7.617, 11.246], [5.71, 4.23, 5.667], [5.738, 3.947, 8.931], [8.606, 6.868, 14.664], [8.321, 4.38, 12.069], [7.433, 0.733, 11.194], [0.517, 4.593, 12.418], [1.685, 7.072, 7.768], [0.053, 6.23, 6.03], [9.991, 10.393, 6.157], [1.025, 9.971, 6.382], [5.587, 4.345, 12.067], [6.66, 10.376, 8.618], [6.28, 5.552, 6.454], [3.852, 8.416, 7.422], [5.303, 1.534, 5.366], [3.381, 3.003, 6.214], [5.571, 2.79, 7.793], [1.128, 8.597, 5.554], [1.038, 2.107, 13.071], [5.718, 0.02, 5.814], [2.946, 6.941, 5.463], [4.271, 9.696, 15.388], [0.575, 5.954, 17.122], [5.98, 8.083, 21.801], [3.763, 1.211, 18.921], [9.766, 9.652, 17.804], [5.977, 2.836, 21.802], [2.555, 6.58, 17.642], [7.73, 2.51, 23.613], [7.73, 7.762, 23.614], [4.228, 3.951, 22.096], [3.954, 6.926, 15.338], [0.722, 9.392, 20.036], [9.666, 0.16, 19.491], [9.478, 8.084, 21.798], [0.736, 0.068, 23.561], [7.728, 9.199, 22.088], [3.582, 5.086, 16.287], [2.503, -0.299, 19.505], [7.931, 1.741, 17.038], [9.482, 0.11, 21.607], [4.23, 0.068, 23.56], [2.476, 2.837, 21.803], [9.733, 1.209, 16.005], [1.66, 5.239, 15.422], [4.23, 9.198, 22.089], [9.136, 1.944, 18.729], [0.727, 2.508, 23.621], [7.818, 3.882, 17.539], [5.857, 2.551, 17.082], [5.979, 5.36, 21.611], [2.478, 6.614, 23.192], [9.673, 6.136, 18.541], [2.478, 1.361, 23.188], [0.781, -0.002, 16.665], [9.479, 1.364, 23.189], [2.04, 1.26, 15.736], [3.844, 8.332, 16.775], [0.724, 7.761, 23.615], [0.729, 3.949, 22.095], [9.419, 4.153, 19.018], [1.157, 1.142, 18.807], [2.481, 0.114, 21.601], [7.8, 9.521, 19.861], [2.463, 2.872, 19.169], [4.224, 2.508, 23.616], [6.551, 4.12, 15.829], [6.022, -0.166, 19.272], [9.482, 2.833, 21.802], [7.722, 0.071, 23.558], [5.292, 5.125, 17.54], [0.735, 5.321, 23.565], [0.727, 9.2, 22.088], [6.947, 0.019, 17.418], [2.483, 5.364, 21.608], [2.477, 8.089, 21.806], [9.478, 5.36, 21.611], [7.73, 5.32, 23.566], [0.79, 3.8, 19.9], [6.036, 3.538, 18.912], [5.977, 0.111, 21.602], [4.23, 7.758, 23.614], [5.98, 6.612, 23.193], [0.044, 4.093, 17.255], [0.804, 9.329, 15.091], [9.479, 6.616, 23.19], [7.578, 2.588, 15.149], [4.173, 3.893, 19.872], [5.977, 1.363, 23.186], [7.731, 3.95, 22.093], [4.229, 5.318, 23.57], [5.417, 8.289, 17.906], [4.246, 9.233, 19.981], [5.538, 8.094, 14.022], [9.79, 6.857, 15.784], [7.63, 4.162, 19.994], [9.428, 6.443, 13.254], [7.983, 8.345, 14.479], [8.031, 7.982, 17.777], [4.109, 1.335, 16.556], [2.818, 3.493, 17.378], [0.747, 3.03, 15.408], [6.494, 1.69, 19.394], [9.222, -0.1, 14.045], [1.388, 7.206, 13.959], [2.392, 9.461, 17.613], [4.207, 6.508, 19.679], [4.712, 4.071, 15.032], [2.367, 0.06, 13.642]]}, "run_times": ["melt and quench of 2 cells with the learned potential PET-MAD, 64 runs (160 atoms): 2,532 to 5,174 s each on 4 vCPUs (AMD EPYC, Intel Xeon).", "r²SCAN relaxation, 127 runs (160 atoms): 103 to 1,049 s each on 16 vCPUs (AMD EPYC, Intel Xeon).", "HSE06 single point, 4 runs (160 atoms): 415 to 643 s each on 16 vCPUs (AMD EPYC)."]}